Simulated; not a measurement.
{"formula": "AgBiP2Se6", "space_group": "R-3", "property": "the gap in a hybrid made for molecules, with unscreened exchange at long range", "method": {"name": "a long-range corrected hybrid, starting from the crystal as relaxed in r²SCAN+rVV10", "program": "dft", "settings": {"hybrid": "CAM-B3LYP"}, "run_in": "CAM-B3LYP", "as_run": ["The DFT code calculated the crystal as relaxed in r²SCAN+rVV10, with no atom moved, in CAM-B3LYP, which has 19% exact exchange at short range and 65% at long range, with parameters fitted to molecules."], "in_general": "CAM-B3LYP (Yanai et al., 2004) and LC-ωPBE (Vydrov and Scuseria, 2006) lack a crystal's screening. Spin–orbit coupling and zero-point motion are left out. Allowing for those, in our tests CAM-B3LYP's gaps were 1 to 3 eV too wide in semiconductors and main-group oxides, and LC-ωPBE's 4 to 5, reaching 5 and 7 with partly filled d shells. CAM-B3LYP was within about 1 eV in alkali halides and alkaline-earth fluorides. The DFT code gives the levels and the moments. Our own scripts find the band edges, taking levels between the k-mesh's points from a like hybrid of shorter range.", "caveats": ["Spin–orbit coupling, which is left out, may narrow this gap. In our tests on 266 insulators with bismuth, pooled over methods from PBE and r²SCAN to hybrids and G₀W₀, it took 0.45 eV off the gap in the median, and up to 1.7."]}, "notes": ["The DFT code calculated the crystal as relaxed in r²SCAN+rVV10, with no atom moved, in CAM-B3LYP, which has 19% exact exchange at short range and 65% at long range, with parameters fitted to molecules."], "structure": {"cell": {"a": 6.665, "c": 40.044}, "sites": [["Ag", "6c", 0, 0, 0.0932], ["Bi", "6c", 0, 0, 0.4125], ["P", "6c", 0, 0, 0.2223], ["P", "6c", 0, 0, 0.2789], ["Se", "18f", 0.0009, 0.3746, 0.6274], ["Se", "18f", 0.0113, 0.6475, 0.8716]], "relaxed_in": "r²SCAN+rVV10", "starting_structure": "a measured one from the Crystallography Open Database"}, "values": {"band_gap_by_CAM-B3LYP_in_eV": 4.43}, "notes_on_the_results": {"notes": ["Band gap (CAM-B3LYP): 4.43 eV, direct, at Γ. Spin–orbit coupling, which is left out, may narrow this gap. In our tests on 266 insulators with bismuth, pooled over methods from PBE and r²SCAN to hybrids and G₀W₀, it took 0.45 eV off the gap in the median, and up to 1.7. r²SCAN+rVV10's own gap is 1.64 eV, from a point near k = (0.03, 0.13, 0) to Γ, and its least direct gap is 1.67 eV. Here k is in the reciprocal axes of the conventional cell."]}, "run_times": {"this_calculation": ["CAM-B3LYP single point (20 atoms, 25 k-points): 2.8 min on 16 vCPUs (AMD EPYC).", "The DFT code, double-range-separated hybrid single point with band energies (20 atoms, 25 k-points, bands at 6 k-points): 5.6 min on 16 vCPUs (AMD EPYC).", "Together these used 2.2 vCPU-hours."]}}